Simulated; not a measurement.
{"formula": "Pd7SnSb2Te2", "space_group": "I4/mmm", "property": "relaxed structure and formation energy", "method": {"name": "r²SCAN", "program": "dft", "known_error": "On compounds other than oxides and halides in our tests, it missed measured formation enthalpies by 0.06 eV per atom and volumes by 1.6% on average. Its competing phases and elements may have used any of our builds. Put on one zero, their energies agreed within 0.13 meV per atom in nine of ten, but about one magnetic run in fifty ended in another state."}, "notes": ["A learned potential took the relaxation's first steps, and DFT finished it. No distortion of lower symmetry was looked for, except any that an order of spins or orbitals brings, so the crystal may be unstable against one.", "The values with spin–orbit coupling rest on a further run, with no atom moved. All the others leave it out.", "The hull is built from a list of measured and predicted phases of these elements, in the same method. Most of those were relaxed by a learned potential and then loosely by DFT, which in a few left the potential's cell as it was.", "In our tests the cohesive energies of 22 transition metals missed by 0.4 eV per atom on average, and a compound carries its elements' errors in proportion.", "The states at the Fermi level are averaged over about 0.1 eV.", "A label such as Pd1 counts that element's sites, in the structure's order.", "Our list of phases has no other structure of this formula, so none was compared."], "structure": {"cell": {"a": 3.984, "c": 31.144}, "sites": [["Pd", "2a", 0, 0, 0], ["Pd", "4e", 0, 0, 0.2034], ["Pd", "8g", 0, 0.5, 0.0652], ["Sn", "2b", 0, 0, 0.5], ["Sb", "4e", 0, 0, 0.1199], ["Te", "4e", 0, 0, 0.2899]], "relaxed_in": "r²SCAN", "before_relaxation": {"source": "a calculated one from the Alexandria database", "space_group": "I4/mmm", "cell": {"a": 4.009, "c": 31.516}, "sites": [["Pd", "2a", 0, 0, 0], ["Pd", "4e", 0, 0, 0.2032], ["Pd", "8g", 0, 0.5, 0.0656], ["Sn", "2b", 0, 0, 0.5], ["Sb", "4e", 0, 0, 0.1203], ["Te", "4e", 0, 0, 0.2889]]}}, "values": {"formation_energy_eV_per_atom": -0.405, "energy_above_hull_meV_per_atom": 36, "cohesive_energy_eV_per_atom": 3.87, "band_gap_eV": 0.0, "states_at_fermi_level_per_eV_per_atom": 0.36, "unenhanced_sommerfeld_coefficient_mJ_per_K2_per_mol_of_atoms": 0.84, "density_g_per_cm3": 9.15, "volume_Å3_per_atom": 20.6, "magnetic_order": "none", "formation_energy_with_spin_orbit_eV_per_atom": -0.399, "band_gap_with_spin_orbit_eV": 0.0, "states_at_fermi_level_with_spin_orbit_per_eV_per_atom": 0.37, "dimensions_of_bonding": 3, "is_polar": false, "nearest_neighbours_Å": {"Pd–Sb": 2.6, "Pd–Te": 2.69, "Pd–Sn": 2.82}, "neighbours": {"Pd1": "4 Sn at 2.82 Å and 8 Pd at 2.84 Å [cuboctahedron]", "Pd2": "1 Sb at 2.60 Å and 5 Te (1 at 2.69 and 4 at 2.82 Å)", "Pd3": "2 Sb at 2.62 Å, 6 Pd (4 at 2.82 and 2 at 2.84 Å) and 2 Sn at 2.84 Å", "Sn": "12 Pd (4 at 2.82 and 8 at 2.84 Å) [cuboctahedron]", "Sb": "5 Pd (1 at 2.60 and 4 at 2.62 Å)", "Te": "5 Pd (1 at 2.69 and 4 at 2.82 Å) [TePd₅ square pyramid]"}, "shortest_distances_of_other_pairs_Å": {"Sn–Sn": 3.98, "Sb–Sb": 3.98}, "lowest_mixture_of_other_formulas": [{"formula": "Pd2Sb", "space_group": "Cmc2_1", "share_of_atoms": 0.333, "formation_energy_eV_per_atom": -0.446, "structure_is_from": "the Materials Project"}, {"formula": "Pd2SbTe2", "space_group": "P6_3/mmc", "share_of_atoms": 0.278, "formation_energy_eV_per_atom": -0.38, "structure_is_by_analogy": true}, {"formula": "Pd5SnTe2", "space_group": "I4/mmm", "share_of_atoms": 0.222, "formation_energy_eV_per_atom": -0.447, "structure_is_from": "Alexandria"}, {"formula": "Pd2Sn", "space_group": "Pnma", "share_of_atoms": 0.167, "formation_energy_eV_per_atom": -0.528, "structure_is_from": "the Materials Project"}], "energy_above_that_mixture_meV_per_atom": 36}, "notes_on_the_results": {"notes": ["Through its 5 Te, Pd2 shares edges with 8 Pd, and corners with 4 Pd (Pd–Te–Pd 172°). That count leaves out Sn and Sb.", "The formation energy is relative to fcc Pd (ferromagnetic in r²SCAN, unlike the real metal; the moments lower that metal by about 10 meV per Pd atom), grey Sn, rhombohedral Sb and trigonal Te.", "No lower state came from starting with parallel or opposed spins."]}, "run_times": {"relaxation_and_ground_state": ["The learned potential PET-MAD, first guess at the structure, which DFT may not use (12 atoms): 9 s on 4 vCPUs (Intel Xeon).", "r²SCAN single point, 8 runs (12 atoms): from 16 s (200 k-points, light settings) to 58 s (243 k-points, spin-polarised, light settings) on 4 vCPUs (Intel Xeon), summing to 4.8 min.", "r²SCAN single point, 3 runs (24 atoms, 100 k-points, spin-polarised, light settings): 23 to 53 s each on 16 vCPUs (Intel Xeon), summing to 2.0 min.", "r²SCAN relaxation (12 atoms, 200 k-points, 5 steps): 7 s on 16 vCPUs (AMD EPYC).", "r²SCAN single point with band energies (12 atoms, 200 k-points, bands at 119 k-points): 30 s on 16 vCPUs (Intel Xeon).", "r²SCAN single point with density of states (12 atoms, 81 k-points, 648-point k-mesh for the density of states): 40 s on 4 vCPUs (Intel Xeon).", "r²SCAN+SOC single point with density of states (12 atoms, 81 k-points, 648-point k-mesh for the density of states): 18 s on 16 vCPUs (AMD EPYC).", "Together these used 70 vCPU-minutes."]}}